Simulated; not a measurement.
{"formula": "SrCaTeSe", "space_group": "R3m", "property": "point defect", "of": {"defect": "Se on Te's site"}, "method": {"name": "r²SCAN+rVV10 supercell at one k-point, searched from several starting structures in PBEsol, corrected for its size, and set against HSE06's band edges", "program": "VASP 6.6.1, with our DFT code for the band edges and the permittivity, and pydefect 0.10.1 for the correction"}, "notes": ["Charges from +2 to −2 were calculated, in a supercell of 48 atoms whose images lie 11.8 Å apart. There, at one mean-value k-point, away from Γ, VASP relaxed 16 defect structures with PBEsol, and then, with r²SCAN+rVV10, the best at each charge that the defect held. A relaxation stops, often at its first step in the second functional, once it is predicted to gain under 4 meV more in the first or 8 meV in the second, and that gain is counted. One that runs out of steps may have up to 50 meV left. The size correction (after Kumagai and Oba) uses a static permittivity of 10.8 to 10.9 by axis.", "An electron that might trap itself beside it wasn't sought. Only the nearest neighbours are listed, so longer bonds may be left out. HSE06 often makes so wide a gap too narrow, by a few tenths of an eV or, in the widest, by over 2 eV, so levels may lie further from one edge or both than is given, and one just inside the true gap may be missed. The edges' error also passes into the formation energies of charged states, and of those with a shallow or localised carrier.", "The remaining notes are on the crystal's structure and ground state.", "The gap in r²SCAN+rVV10 is typically 20 to 30% too narrow, by our tests.", "With spin–orbit coupling a gap in r²SCAN+rVV10 is usually too narrow, so it needn't be nearer the real one than the gap without."], "caution": "Some of these results are doubtful; see the notes after them.", "values": {"host_band_gap_eV": 2.41, "stable_charges": [0], "transition_levels": [], "formation_energy_with_fermi_level_at_valence_band_top_eV": {"0": 0.02}, "formation_energy_with_fermi_level_in_mid_gap_eV": 0.02, "growth_for_these_energies": {"favours_the_defect": "most", "chemical_potentials_from_elements_at_0_K_eV": {"Se": -0.69, "Te": 0.0}, "in_equilibrium_with": ["the phases into which the crystal would decompose, in its place", "solid SrTe from the Materials Project", "solid SrSe from the Materials Project"]}, "opposite_growth": {"chemical_potentials_from_elements_at_0_K_eV": {"Se": -0.82, "Te": 0.0}, "in_equilibrium_with": ["the phases into which the crystal would decompose, in its place", "solid CaSe from the Materials Project", "solid CaTe from the Materials Project"], "adds_to_formation_energy_eV": 0.12}}, "structure": {"cell": {"a": 4.442, "c": 21.86}, "sites": [["Sr", "3a", 0, 0, 0], ["Ca", "3a", 0, 0, 0.4895], ["Te", "3a", 0, 0, 0.2401], ["Se", "3a", 0, 0, 0.7486]], "relaxed_in": "r²SCAN+rVV10", "starting_structure": "a calculated one from the Alexandria database"}, "ground_state": {"method": "r²SCAN+rVV10", "program": "our DFT code", "energy_above_hull_meV_per_atom": 42, "magnetic_order": "none"}, "notes_on_the_results": {"notes": ["Aligned by the mean electrostatic potential, HSE06's valence-band top lies 0.25 eV below r²SCAN+rVV10's, and its conduction-band bottom 0.17 eV above r²SCAN+rVV10's, whose gap is 1.98 eV with the supercell's settings. These values leave out spin–orbit coupling, which narrows the ground state's gap by 0.24 eV. Unless it is said below, a deep level stays put while those edges move, so its depth changes by that edge's shift.", "The defect is neutral at every Fermi level, with no level in the gap.", "At a charge of 0, it has 3 Ca at 3.04 Å and 3 Sr at 3.18 Å, where Te had 3 Ca at 3.15 Å and 3 Sr at 3.28 Å.", "These energies put the crystal 42 meV per atom above its competing phases of other formulas, so it is taken as level with them, which narrows the chemical potentials' range or fixes them.", "With the Fermi level at the valence-band top, the formation energy is 2.57 eV at a charge of +2. By these runs that charge is never stable, and in a larger cell the defect may not keep it."], "on_the_method": {"known_error": "This sort of defect wasn't checked systematically, but donors' levels deeper than 0.1 eV were 0.4 eV from measured ones on average, and anion vacancies' 0.6 eV; formation energies were 0.5 eV off for Schottky and Frenkel pairs, nearly all in halides, and a like calculation of neutral oxygen vacancies was 0.8 eV off."}}, "run_times": {"this_property": ["Our DFT code, r²SCAN single point, 2 runs (4 atoms): 6 s (108 k-points) and 10 s (338 k-points) on 4 vCPUs (AMD EPYC).", "Our DFT code, r²SCAN single point with band energies, 2 runs (4 atoms, 108 k-points): 8 s (bands at 8 k-points) and 13 s (bands at 69 k-points) on 4 vCPUs (AMD EPYC).", "Our DFT code, HSE06 single point (4 atoms, 108 k-points): 14 s on 16 vCPUs (AMD EPYC).", "Our DFT code, r²SCAN single point with band energies (4 atoms, 196 k-points, bands at 4 k-points): 7 s on 4 vCPUs (AMD EPYC).", "Our DFT code, r²SCAN DFPT Γ-point phonons, permittivity and Born charges with their ground state (4 atoms, 108 k-points, further k-points of its own for the field's response): 47 s on 4 vCPUs (AMD EPYC).", "pydefect, finite-size charge corrections, 19 runs: 1 to 3 s each on 4 vCPUs (AMD EPYC), summing to 41 s.", "Its runs, timed or not, include those on the perfect crystal, and any on an element, but not those behind its hull of competing phases."]}}